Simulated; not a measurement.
{"formula": "FeAs4", "space_group": "C222_1", "property": "point defect", "of": {"defect": "Fe vacancy"}, "method": {"name": "HSE06 supercell at one k-point, with the atoms held where r²SCAN left them after a search in PBEsol, and corrected for its size", "program": "VASP 6.6.1, with our DFT code for the band gap and the permittivities, and pydefect 0.10.1 for the correction"}, "notes": ["Charges from +2 to −2 were calculated, in a supercell of 60 atoms whose images lie 11.0 Å apart. There, at one mean-value k-point, away from Γ, VASP relaxed 14 defect structures with PBEsol, and then, with r²SCAN, the best at each charge that the defect held. A relaxation stops, often at its first step in the second functional, once it is predicted to gain under 4 meV more in the first or 8 meV in the second, and that gain is counted. One that runs out of steps may have up to 50 meV left. The size correction (after Kumagai and Oba) uses a static permittivity of 28 to 33 by axis.", "This method has missed carriers that trap themselves on low-spin Co in its oxides, so it may miss one on Fe here, and a level near a band edge may in truth be deeper.", "HSE06 may make the gap of a non-magnetic compound of Fe far too wide, as it does pyrite's by over 1 eV, so levels may lie nearer one edge or both than is given.", "The remaining notes are on the crystal's structure and ground state.", "r²SCAN puts the magnetic metals Cr, Fe and Co too low in energy beside many of their compounds, so one that has been made can seem unstable, most of all where that element is among its competing phases."], "caution": "Some of these results are doubtful; see the notes after them.", "values": {"host_band_gap_eV": 1.5, "further_charges_may_be_stable": true}, "structure": {"cell": {"a": 5.389, "b": 10.97, "c": 5.931}, "sites": [["Fe", "4b", 0, 0.1787, 0.25], ["As", "8c", 0.1815, 0.1881, 0.6242], ["As", "8c", 0.2189, 0.4772, 0.7022]], "relaxed_in": "r²SCAN", "starting_structure": "a calculated one from the Alexandria database"}, "ground_state": {"method": "r²SCAN", "program": "our DFT code", "energy_above_hull_meV_per_atom": 30, "magnetic_order": "none"}, "notes_on_the_results": {"notes": ["VASP then ran HSE06 on two of the defect's structures and on the perfect cell, with the atoms held. Those are the states that were stable in r²SCAN or might become so, and the hybrid hasn't tested any other charge. The valence-band top is the perfect cell's highest level, moved by r²SCAN's step from its k-point to the true top, and the gap of 1.5 eV is HSE06's by our DFT code.", "As the Fermi level rises through the gap, the defect's charge goes from 0 to −2. (0/−2) lies 0.77 eV above the valence-band top and 0.73 eV below the conduction-band bottom. It takes more than one electron at once (negative U), and there the charge −1 lies 0.70 eV higher by a hydrogen-like estimate. No positive state was found to be stable in the gap.", "Counting from the valence-band top, the study from r²SCAN's energies, in the same gap, has (0/−2) at 0.21 eV.", "At a charge of 0, its 6 nearest As (at first 2.30 to 2.43 Å away) move by up to 0.2 Å outwards and 0.2 Å inwards. At a charge of −2, its 6 nearest As (at first 2.30 to 2.43 Å away) move by up to 0.2 Å outwards and 0.2 Å inwards.", "The study in r²SCAN has these doubts, which the hybrid hasn't tested. Two or more of the vacancy's holes can bond the anions around it in many ways, and the search began from few of those. In our tests on cations' vacancies a wider one lowered some states by over 1 eV, and changed the stable charges of 25 of 38, mostly by adding a positive one low in the gap. So at the charges that hold that many holes the energy may be too high, and a stable charge or a level may be missing or wrong.", "The remaining notes are on the crystal's structure and ground state.", "Another structure of this formula, one built by analogy with a form of FeP₄, in space group C2/c, lies 13 meV per atom below the crystal.", "At its size, the gap in r²SCAN is typically 20 to 40% too narrow, by our tests, and can be under half the real one."], "on_the_method": {"known_error": "This sort of defect wasn't checked systematically, but donors' levels deeper than 0.1 eV were 0.3 eV from measured ones on average, and anion vacancies' 0.5 eV."}}, "run_times": {"this_property": ["Our DFT code, r²SCAN single point (10 atoms, 72 k-points): 19 s on 4 vCPUs (Intel Xeon).", "Our DFT code, HSE06 single point with band energies (10 atoms, 90 k-points, bands at 10 k-points): 3.8 min on 16 vCPUs (Intel Xeon).", "Our DFT code, r²SCAN single point with band energies (10 atoms, 135 k-points, bands at 4 k-points): 19 s on 4 vCPUs (Intel Xeon).", "Our DFT code, r²SCAN DFPT Γ-point phonons, permittivity and Born charges with their ground state (10 atoms, 240 k-points, further k-points of its own for the field's response): 72 s on 16 vCPUs (Intel Xeon).", "pydefect, finite-size charge corrections, 13 runs: 2 to 4 s each on 4 vCPUs, summing to 35 s.", "Its runs, timed or not, include those on the perfect crystal, and the semilocal search for the defect's structures."]}}